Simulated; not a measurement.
{"step": "HMe-amd* → Me-amd* + H*", "abbreviations": {"HMe-amd": "N,N'-dimethylacetamidine, C4H10N2", "Me-amd": "N,N'-dimethylacetamidinate, C4H9N2"}, "face": "RuAl(100)", "about": "Part of a network of reactions for the thermal atomic layer deposition of RuAl on itself. The slab was cut from the crystal at rev-vdW-DF2's lattice (a = 2.993 Å), and is 8.8 Å thick, with its lowest 57% of atoms held and Al outermost. In rev-vdW-DF2 it had the lowest surface energy of 8 endings of 5 low-index faces that aren't polar, each in its smallest cell, at chemical potentials midway between those of the film's equilibria with its two neighbouring solids. In rev-vdW-DF2's tests of this slab with Cl, CO and an adatom, a finer k-mesh than the energies' moved an energy of adsorption by up to 0.02 eV (0.9%), a wider cell (where the site was the same) by 0.02 eV (0.9%), and more held layers by 0.02 eV (1.2%), where the percentages are of those energies' mean size.", "method": "Plane-wave PAW DFT in our DFT code. rev-vdW-DF2 made the structures and vibrations, from starts that learned potentials proposed, and r²SCAN+rVV10, optB88-vdW and RPBE are single points on those structures. optB88-vdW is close kin to rev-vdW-DF2, so their agreement shows little, and RPBE has no dispersion, so it binds large fragments too weakly. A star marks what is adsorbed. Each fragment is alone in its cell on a clean face, where a film that grows is crowded and rough. Energies are electronic, with no zero-point energy unless they say so. The slab is Al48Ru36, with its lowest 48 atoms held, in a cell of 1.07 nm² by 27.5 Å, with a dipole correction. Its k-mesh is 2×2 shifted for structures and 3×3 for energies, which are extrapolated from a Gaussian smearing of 0.2 eV. Each energy had a search for lower electronic states. rev-vdW-DF2's also tested for a magnet, and the other methods have spin only where it found one. Wavenumbers are with the slab held still, so by the reduced mass the stretch of a bond to one of its atoms is too low, by up to about half where that atom is much the lighter. Reactants and products are each at their lowest found, and apart, from runs that aren't among those timed here. Free molecules and solids were relaxed in rev-vdW-DF2 too, in cells and meshes of their own, and each method has one cutoff for them and the slab. Atoms count as bonded within 1.22 times the sum of their covalent radii plus 0.1 Å, and hollows of different stacking aren't told apart.", "search": "The learned potential PET-MAD began 18 scans and 40 guesses with the bonds half made, and refined the lowest, which it also tried at 24 other places. Another learned potential climbed from 32 copies of the lowest tops. DFT tried 1 of the lowest paths, and a lower one may exist. Moves between sites and conformers are taken to be faster than the step. One calculator jumped between all these structures, which is the likely cause of any warning on its trajectory's energy.", "known_errors": ["Against 15 barriers of small molecules on Ru, Rh, Ir and NiAl, derived from measurements (three are those of functionals that match molecular beams, one of them RPBE), the mean absolute error was 0.41 eV (46% of the mean size) in rev-vdW-DF2, 0.50 (55%) in r²SCAN+rVV10, 0.35 (39%) in optB88-vdW and 0.16 (18%) in RPBE. On average rev-vdW-DF2 put the 7 from the gas 0.56 eV (77%) too low, the 5 splittings on the surface 0.29 eV (31%) too low and the 3 recombinations 0.28 eV (22%) too high. In rev-vdW-DF2, 29 differences between them of over 0.2 eV (0.87 on average) were 58% off, and 86% had the right sign. So rev-vdW-DF2 missed our pass mark (0.2 eV and 25%, with differences under 50% off and 85% right in sign). RPBE met it. Trends between faces are barely tested. No measured case had a halogen, a precursor or a large ligand, or was on Mo or a silicide.", "A random 162 steps were searched again on PET-MAD alone, about three times as hard and from another seed. In rev-vdW-DF2 its top was over 0.1 eV lower (about 14% of a typical barrier) in 24, and that much higher in 11. Only 10 of the lower ones were converged saddles that lead to the products, and those were at most 0.5 eV lower.", "As a test of the program alone, VASP made r²SCAN+rVV10 single points on the same structures for 1099 steps of smaller fragments without spin. Its barriers differed from our DFT code's by a mean 0.004 eV (0.6% of their mean size), and by at most 0.03."], "outcome": "The top is a saddle that was converged on DFT's forces, with a negative curvature along its mode. DFT relaxations from its two sides gave the structures before and after it. Those could stop at 0.05 eV/Å, so either may be a shelf and no true minimum.", "top_above_the_reactants_eV": {"rev-vdW-DF2": 0.89, "r²SCAN+rVV10": 0.79, "optB88-vdW": 0.99, "RPBE": 0.73, "range": "0.26 eV, 31% of their mean size (0.20 eV without RPBE)"}, "top_above_the_free_molecule_eV": {"rev-vdW-DF2": -1.08, "r²SCAN+rVV10": -1.14, "optB88-vdW": -1.11, "RPBE": 0.03, "range": "1.17 eV, 139% of their mean size (0.06 eV without RPBE)", "signs": "too near zero to tell"}, "reaction_energy_eV": {"rev-vdW-DF2": -0.67, "r²SCAN+rVV10": -0.65, "optB88-vdW": -0.75, "RPBE": -0.99, "range": "0.34 eV, 44% of their mean size (0.10 eV without RPBE)", "signs": "agree"}, "rates": {"about": "By transition-state theory, at kT/h over the highest in free energy of the top and the two sides, with no tunnelling, diffusion or count of equivalent paths. Where two fragments meet, a constant is per site, and is to be multiplied by both coverages. The adsorbate's atoms vibrate harmonically on a rigid slab, with imaginary modes and those under 50 cm⁻¹ raised to that, which understates the entropy of what is loosely bound.", "°C": [200, 300, 400], "forward": {"rev-vdW-DF2_zero_point_change_to_the_top_eV": -0.17, "rev-vdW-DF2_prefactor_over_the_top_at_300_°C_per_s": "1.2e+14", "log10_rate_constant_per_s": {"rev-vdW-DF2": [6.3, 7.7, 8.7], "r²SCAN+rVV10": [7.4, 8.6, 9.5], "optB88-vdW": [5.2, 6.8, 8.0], "RPBE": [8.0, 9.1, 9.9], "range": [2.8, 2.3, 1.9], "range_without_RPBE": [2.2, 1.8, 1.5]}}, "backward": {"rev-vdW-DF2_zero_point_change_to_the_top_eV": -0.04, "rev-vdW-DF2_prefactor_over_the_top_at_300_°C_per_s": "6.0e+12", "log10_rate_constant_per_s": {"rev-vdW-DF2": [-3.5, -0.6, 1.4], "r²SCAN+rVV10": [-2.2, 0.5, 2.3], "optB88-vdW": [-5.3, -2.2, 0.1], "RPBE": [-5.2, -2.0, 0.2], "range": [3.1, 2.7, 2.2], "range_without_RPBE": [3.1, 2.7, 2.2]}}, "from_the_gas": {"about": "Of an ideal gas that is trapped at every collision, and then either leaves or takes this step, on 15 sites a nm².", "collisions_per_site_and_s_at_10_Pa": [8700.0, 7900.0, 7300.0], "log10_chance_per_collision": {"rev-vdW-DF2": [0.0, 0.0, 0.0], "r²SCAN+rVV10": [0.0, 0.0, 0.0], "optB88-vdW": [0.0, 0.0, 0.0], "RPBE": [-5.2, -5.2, -5.2], "range": [5.2, 5.2, 5.2], "range_without_RPBE": [0.0, 0.0, 0.0]}}}, "in_rev-vdW-DF2": {"apart": {"HMe-amd*": "N to 2 Al; C to 1 Al; N to 1 Al", "Me-amd*": "N to 1 Al (×2)", "H*": "H to 1 Al"}, "along_the_path": {"before": {"eV_against_the_top_on_the_structures_mesh": -0.22, "parting_N11–H12_Å": 1.05, "bonded": "N to 1 Al (×2)"}, "top": {"eV_against_the_top_on_the_structures_mesh": 0.0, "parting_N11–H12_Å": 1.3, "bonded": "N to 1 Al (×2)"}, "after": {"eV_against_the_top_on_the_structures_mesh": -1.47, "parting_N11–H12_Å": 2.59, "bonded": "N to 1 Al (×2); H to 1 Ru"}}, "at_the_top": {"bonds_to_the_slab_Å": {"N5–Al(s)": [1.99], "N11–Al(s)": [2.17]}, "own_bonds_Å": {"C1–N5": 1.46, "N5–C6": 1.32, "C6–C7": 1.5, "C6–N11": 1.38, "N11–H12": 1.3, "N11–C13": 1.47}, "bader_charge_e": -0.73, "bader_charges_e": {"C1": 0.32, "N5": -1.33, "C6": 0.97, "C7": 0.02, "N11": -1.22, "C13": 0.29}, "work_function_eV": {"clean": 3.36, "with_it": 2.33}, "largest_move_of_a_slab_atom_Å": 0.17, "wavenumbers_cm-1": "1204i 51 76 102 112 119 171 213 218 228 248 327 347 413 511 557 594 784 948 989 997 1036 1079 1092 1112 1121 1148 1216 1324 1353 1379 1406 1412 1423 1428 1439 1442 1456 1518 2903 2904 2927 2959 2960 2983 2985 3009 3056", "structure_Å": "C1 0.00 0.00 2.94; H2 -0.58 -0.46 3.76; H3 -0.69 0.55 2.29; H4 0.69 0.74 3.37; N5 0.70 -1.01 2.14; C6 1.50 -1.84 2.78; C7 1.73 -1.73 4.26; H8 2.66 -2.23 4.56; H9 1.80 -0.68 4.56; H10 0.90 -2.17 4.84; N11 2.11 -2.85 2.07; H12 1.31 -3.21 1.11; C13 2.62 -3.99 2.84; H14 2.75 -4.83 2.14; H15 1.94 -4.30 3.65; H16 3.62 -3.77 3.25; Al(s) 0.44 -1.02 0.16; Al(s) 2.99 -2.67 0.10"}}, "notes": ["No barrier was sought between the gas and its adsorbed state."], "run_times": ["a search for a fragment's poses with the learned potential PET-MAD (100 atoms): 506 s on 16 vCPUs (AMD EPYC).", "a search for a step's saddles with the learned potential PET-MAD (100 atoms): 1,349 s on 16 vCPUs (AMD EPYC).", "rev-vdW-DF2 search for a saddle and its ends in our DFT code, with the learned potential PET-MAD choosing the steps (100 atoms): 411 s on 16 vCPUs (AMD EPYC).", "rev-vdW-DF2 relaxation of a slab in our DFT code (84 atoms): 28 s on 16 vCPUs (AMD EPYC).", "rev-vdW-DF2 single point on a slab in our DFT code, with a search for lower electronic states, 3 runs (84 to 100 atoms): 16 to 343 s each on 16 vCPUs (AMD EPYC).", "r²SCAN+rVV10 single point on a slab in our DFT code, with a search for lower electronic states, 2 runs (84 to 100 atoms): 105 to 133 s each on 16 vCPUs (AMD EPYC).", "optB88-vdW single point on a slab in our DFT code, with a search for lower electronic states, 2 runs (84 to 100 atoms): 30 to 44 s each on 16 vCPUs (AMD EPYC).", "RPBE single point on a slab in our DFT code, with a search for lower electronic states, 2 runs (84 to 100 atoms): 25 to 101 s each on 16 vCPUs (AMD EPYC, Intel Xeon).", "searches for saddles and their ends with a learned potential, and not DFT (100 atoms): 16 s on one shared H100.", "rev-vdW-DF2 force constants of an adsorbate by finite differences in our DFT code, 3 runs (100 atoms): 549 to 842 s each on 16 vCPUs (AMD EPYC, Intel Xeon)."]}